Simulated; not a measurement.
{"formula": "ScCrO4", "space_group": "Fddd", "property": "magnetic moments under pressure", "method": {"name": "r²SCAN+U (U = 1 eV on Cr), from cells of slightly less and more volume with the shape and atoms relaxed, at 0 K", "program": "dft", "known_error": "In our tests of r²SCAN on three strongly magnetic metals, the net moment's fall with pressure was within 12% of the measured one in two of them, but three times too small in YFe₂, and in 29 crystals whose d ln m/d ln V was 1 or more, another meta-GGA found no magnetic order in half, and typically differed by a factor of two in the rest."}, "notes": ["The remaining notes are on the crystal's structure and ground state.", "r²SCAN+U can choose the wrong magnetic order, or give one to a crystal that really has none."], "caution": "Some of these results are doubtful; see the notes after them.", "structure": {"origin_choice": 2, "cell": {"a": 6.06, "b": 9.545, "c": 9.612}, "sites": [["Sc", "8a", 0.125, 0.125, 0.125], ["Cr", "8b", 0.125, 0.125, 0.625], ["O", "32h", 0.0556, 0.2753, 0.9652]], "relaxed_in": "r²SCAN+U (U = 1 eV on Cr)", "starting_structure": "a calculated one from the Alexandria database"}, "values": {"log_moment_slope_with_log_volume": 0.57, "hydrostatic_bulk_modulus_GPa": 156}, "ground_state": {"method": "r²SCAN+U", "program": "dft", "energy_above_hull_meV_per_atom": 60, "magnetic_order": "ferromagnetic", "kind_of_order_is_decided_in_this_method": false}, "notes_on_the_results": {"notes": ["With 2% less and more volume (steps of 0.02 in ln V), and the shape and atoms relaxed, in the same magnetic order, the pressure changes by +3.29 and −2.97 GPa, which is a bulk modulus of 156 GPa. Each 1% of volume changes a by 0.21%, b by 0.42% and c by 0.37%.", "The integral of the spin density's size, which is 0.21 μB per atom, changes by −1.09% when squeezed and by +1.20% when stretched, so d ln m/d ln V is 0.57. The net moment doesn't change.", "Its elastic constants didn't settle whether the structure is mechanically stable, and these results are for it with its symmetry kept.", "The remaining notes are on the crystal's structure and ground state.", "The magnetic order is undecided, since the lowest states are too close to rank with confidence.", "The gap depends on the order: in r²SCAN+U and on the same k-points, another state, with opposed spins and no net moment, has a gap of 0.40 eV.", "The crystal comes out as a metal with its U, which suits insulators: a U favours moments, and an order of charges or orbitals that would open a gap can be missed."]}, "run_times": {"this_property": ["r²SCAN+U relaxation in a fixed cell, 6 runs (12 atoms, 9×9×9 k-mesh, spin-polarised): from 16 s (1 step) to 37 s (4 steps) on 16 vCPUs (AMD EPYC), summing to 2.8 min."]}}